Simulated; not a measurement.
{"formula": "GaBF4", "space_group": "I-42m", "property": "band gap", "method": {"name": "HSE06, without phonons or spin–orbit coupling, but for the values that name the coupling", "program": "dft"}, "notes": ["HSE06's band edges were sought on its k-mesh, at points where the ground state's bands lie at or near their edges, and where its own levels pointed to a narrower gap. So a place that symmetry doesn't fix is usually taken from those bands, and is only rough.", "Coordinates of k are in the reciprocal axes of the conventional cell."], "caution": "The crystal's structure or ground state is in some doubt; see the notes after the results.", "values": {"band_gap_eV": 6.05, "gap_type": "indirect", "valence_top_at": "near k = (0.17, 0, 1)", "conduction_bottom_at": "zone-boundary point k = (0.5, 0, 0.5)", "least_direct_gap_eV": 6.23, "least_direct_gap_at": "zone-boundary point k = (0.5, 0, 0.5)", "band_gap_with_spin_orbit_eV": 6.04}, "structure": {"cell": {"a": 5.218, "c": 6.757}, "sites": [["Ga", "2a", 0, 0, 0], ["B", "2b", 0, 0, 0.5], ["F", "8i", 0.1544, 0.1544, 0.3787]], "relaxed_in": "r²SCAN", "starting_structure": "a calculated one, made by putting other elements into a structure from the Materials Project or the Crystallography Open Database and relaxing it with the learned potential PET-OMat"}, "ground_state": {"method": "r²SCAN", "program": "dft", "energy_above_hull_meV_per_atom": 29, "band_gap_eV": 5.27, "magnetic_order": "none"}, "notes_on_the_results": {"notes": ["The gap with spin–orbit coupling is HSE06's, less the 0.01 eV that the coupling takes from the gap in r²SCAN on this structure.", "The remaining notes are on the crystal's structure and ground state.", "Another structure of this formula, one built by analogy with a form of InBF₄, in space group Pnma, lies 18 meV per atom below the crystal."], "on_the_method": {"known_error": "In our tests on 19 halides to which it gave over 6 eV, HSE06 was 2 eV narrower than the measured gap on average."}}, "run_times": {"this_property": ["HSE06 single point with band energies (6 atoms, 75 k-points, bands at 4 k-points): 7 s on 16 vCPUs (AMD EPYC).", "r²SCAN+SOC single point with band energies (6 atoms, 5×5×5 k-mesh, with a search for the band edges over many further k-points): 8 s on 16 vCPUs (AMD EPYC).", "Together these used 4.0 vCPU-minutes.", "Of these, the runs added for a study of the band edges with spin–orbit coupling (methods run: r²SCAN+SOC) used 2.1 vCPU-minutes.", "A calculation may also rest on runs that weren't added for it."]}}